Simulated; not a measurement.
{"formula": "Na2RuTeO6", "space_group": "R3", "property": "magnetic ground state among collinear orders", "method": {"name": "r²SCAN", "program": "dft", "known_error": "On insulators without a U in our tests, it told rightly whether a magnet has a net moment or is an antiferromagnet in 124 of 135, missed measured ordered moments by 0.4 μB on average, and gave an order to 9 of 22 that really have none. Its competing phases and elements may have used any of our builds. Put on one zero, their energies agreed within 0.13 meV per atom in nine of ten, but about one magnetic run in fifty ended in another state."}, "notes": ["The moments are spins alone, and a site's is that within a sphere whose radius is about 0.4 of its atom's shortest bond. That holds only a third to three quarters of a 4d or 5d ion's spin.", "A label such as O1 counts that element's sites, in the structure's order.", "The values with spin–orbit coupling rest on a further run, with no atom moved and the spins started along c. All the others leave it out.", "The magnetic orders were compared without spin–orbit coupling, which is strong on Ru, and can change which is lowest."], "caution": "Some of these results are doubtful; see the notes after them.", "values": {"magnetic_order": "ferromagnetic", "kind_of_order_is_decided_in_this_method": false, "net_moment_μB_per_formula_unit": 2.0, "magnetisation_T": 0.18, "site_moments_μB": {"Ru": 1.17, "O1": 0.06, "O2": 0.08}, "with_spin_orbit": {"sizes_of_spin_moments_μB": {"Ru": 1.16}, "net_spin_moment_μB_per_formula_unit": 2.0}, "without_it_on_the_same_k_points": {"sizes_of_spin_moments_μB": {"Ru": 1.17}, "net_spin_moment_μB_per_formula_unit": 2.0}, "list_of_orders": [{"order": "spins opposed in none of the Ru–Ru pairs at 5.27 Å and all at 6.07 Å", "energy_meV_per_magnetic_atom": -0.1}, {"order": "spins opposed in none of the Ru–Ru pairs at 5.27 Å and half at 6.07 Å", "energy_meV_per_magnetic_atom": -0.1}, {"order": "parallel spins", "energy_meV_per_magnetic_atom": 0}, {"order": "spins opposed in 1/3 of the Ru–Ru pairs at 5.27 Å and 5/6 at 6.07 Å", "energy_meV_per_magnetic_atom": 5.8}]}, "structure": {"cell": {"a": 5.27, "c": 15.741}, "sites": [["Na", "3a", 0, 0, 0], ["Na", "3a", 0, 0, 0.2798], ["Ru", "3a", 0, 0, 0.4748], ["Te", "3a", 0, 0, 0.8008], ["O", "9b", 0.0004, 0.3855, 0.0677], ["O", "9b", 0.0582, 0.7106, 0.5412]], "relaxed_in": "r²SCAN", "starting_structure": "a calculated one, made by putting other elements into a structure from the Materials Project or the Crystallography Open Database and relaxing it with the learned potential PET-OMat"}, "ground_state": {"method": "r²SCAN", "program": "dft", "energy_above_hull_meV_per_atom": 0}, "notes_on_the_results": {"notes": ["By their coarse meshes of k-points, the list's energies can be several meV off.", "The magnetic order is undecided, since the lowest states are too close to rank with confidence. One of them has opposed spins and no net moment, and the values are for another.", "No state is clearly lower than this one, of those found from seven collinear starts. The list's distances and energies, per Ru, are from rougher runs with fewer k-points, on the structure relaxed from parallel spins. With the full k-points, and relaxed only where that promised a gain, the best other state lies 0.1 meV per Ru lower. That is so slight that parallel spins are shown by convention. The list leaves out further states, from +11.6 up.", "Without a U, the gap in r²SCAN of a compound with moments on an open d shell can be several times too narrow."]}}